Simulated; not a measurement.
{"formula": "CaY2F8", "space_group": "Fmm2", "property": "spontaneous polarisation and its reversal", "method": {"name": "r²SCAN, by the Berry phase along a path from a relaxed non-polar structure, at 0 K", "program": "The DFT code, with our own scripts for that structure, the path, the branch and the barrier", "known_error": "In our tests on 22 ferroelectric phases, the polarisation at 0 K was typically 28% from the one measured at finite temperature and usually too high, by half or more in all five with barriers under 5 meV per atom. At worst it was 6.6 times the measured one in SrBi₂Ta₂O₉ and 3.5 times in Sn₂P₂S₆, or 1.9 and 2.3 times other published values, which we took up only after seeing those misses. No measurement tests the barrier or the field."}, "notes": ["The polarisation is the change from the reference, a non-polar structure halfway to the reversed crystal, on the one branch that the Berry phase follows over 6 points of a path from there to the crystal, which are interpolated and not relaxed. It is the charge that this route carries, and one that moves other atoms, or turns whole molecules, can give another size or the opposite sign.", "The reference was relaxed with its symmetry held, and is given with its own axes, origin and order of sites.", "The shifts of the crystal's sites run from the reference to the crystal, and are measured from the mean of the F atoms.", "The reference is the top of the path. Another route could be easier.", "The ideal field comes from the path's steepest slope of the energy against the polarisation, with the whole crystal turning over at once. Real crystals switch at far lower fields, by moving the walls between domains, if they don't break down first.", "References were sought only in the crystal's primitive cell. An antipolar order that needs a larger cell wasn't tried, and could lie far lower, even below the crystal.", "The remaining notes are on the crystal's structure and ground state.", "The gap of a halide in r²SCAN is typically 25 to 35% too narrow, by our tests."], "values": {"spontaneous_polarisation_μC_per_cm2": 20.0, "switching_barrier_upper_bound_meV_per_atom": 16.9, "polar_well_depth_upper_bound_meV_per_atom": 16.9, "ideal_switching_field_upper_bound_MV_per_cm": 18.0, "its_components_along_the_axes_μC_per_cm2": {"c": 20.0}, "quanta_between_branches_μC_per_cm2": {"c": 83.8}, "shifts_along_the_polarisation_Å": {"Ca": 0.85, "Y": 0.07, "F1": 0.28, "F2": -0.15, "F3": -0.02, "F4": -0.02}, "reference_band_gap_eV": 8.2, "reference_energy_above_the_crystal_meV_per_atom": 16.9, "reference_structure": {"space_group": "Fmmm", "cell": {"a": 7.306, "b": 7.744, "c": 11.279}, "sites": [["Ca", "4a", 0, 0, 0], ["Y", "8i", 0, 0, 0.3302], ["F", "8c", 0, 0.25, 0.25], ["F", "8h", 0, 0.3278, 0], ["F", "16n", 0.2008, 0, 0.1432]]}}, "structure": {"cell": {"a": 7.135, "b": 10.721, "c": 8.369}, "sites": [["Ca", "4a", 0, 0, 0], ["Y", "8c", 0, 0.1791, 0.4068], ["F", "4a", 0, 0, 0.2593], ["F", "4a", 0, 0, 0.5527], ["F", "8c", 0, 0.2281, 0.1462], ["F", "16e", 0.1922, 0.1404, 0.8957]], "relaxed_in": "r²SCAN", "starting_structure": "a calculated one from the Alexandria database"}, "ground_state": {"method": "r²SCAN", "program": "dft", "energy_above_hull_meV_per_atom": 52, "magnetic_order": "none"}, "notes_on_the_results": {"notes": ["The path has a gap at every point that was calculated."]}, "run_times": {"this_property": ["r²SCAN relaxation, 2 runs (11 atoms, 75 k-points): 14 s (2 steps) and 15 s (7 steps) on 4 vCPUs (Intel Xeon).", "r²SCAN single point (11 atoms, 245 k-points): 8 s on 4 vCPUs (Intel Xeon).", "r²SCAN single point with band energies, 2 runs (11 atoms, 75 k-points): 5 s (bands at 8 k-points) and 9 s (bands at 72 k-points) on 4 vCPUs (Intel Xeon).", "r²SCAN single point with Berry-phase polarisation, 6 runs (11 atoms, 5×5×5 k-mesh): 9 to 18 s each on 4 vCPUs (Intel Xeon), summing to 89 s.", "Together these used 9.3 vCPU-minutes."]}}